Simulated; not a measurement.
{"title": "The residual resistivity of Rh (fcc) with Ar on sites of Rh, 2.9 for each 100 of all its sites", "composition, at.%": {"Rh": 97.1, "Ar": 2.9}, "the perfect crystal": "Rh (fcc), Fm-3m (225)", "series": ["The residual resistivity of Rh (fcc) with Ar on sites of Rh", "The residual resistivity of Rh (fcc) with defects, about 3 for each 100 of all the crystal's sites", "The residual resistivity of metals with Ar on sites of the host, about 3 for each 100 of all the crystal's sites"], "method": "The Kubo–Greenwood formula, summed by our own script on the levels and velocities of plane-wave PAW DFT in VASP 6.6.1, in r²SCAN, PBEsol and LDA, all on structures that PBEsol relaxed at 400 eV on 2×2×2 k-points. Each method has one self-consistent run on each cell, on 8 other inequivalent k-points, at 400 eV, with a Gaussian smearing of 0.1 eV and the PBE PAW datasets Ar and Rh. The runs have no spin, and no moments were tried. A periodic cell conducts perfectly by itself, so each one's conductivity, as a mean over directions, was summed with an added scattering rate η of 0.1 to 0.5 eV (a Lorentzian's half width), and fitted to 1/(ρ + aη) + cη. The result is the cells' mean ρ, and the extrapolation is our own. The atoms are at rest, so it leaves out phonons, as well as grain boundaries, surfaces, spin–orbit coupling and localisation beyond the cell.", "structures found by": "Three supercells of different shapes each had 208 Rh sites. In each, 6 random Rh atoms were replaced by Ar. Each cell was shaken and relaxed on the learned potential PET-MAD, and PBEsol then relaxed its atoms and its cell. The disorder is frozen in, and wasn't annealed. We didn't calculate whether the crystal would hold so much, or would hold it in this form, so a real film may instead have other defects, clusters or a second phase.", "our tests": "We compared about 680 of our results with about 3 defects for each 100 sites, in PBEsol, with the dilute limit by another method and program, which they needn't match exactly. In hosts with ample carriers, about 530 defects with no spin gave a median of 0.99 times that limit, with four fifths between 0.78 and 1.22 times, and all between 0.3 and 2.5. Another 70 weak scatterers, whose limit is under 5 µΩ·cm, gave 0.8 to 2.3 times, and 34 that were run with spin 0.2 to 1.9. In semimetals and other hosts with few carriers, 46 gave 0.1 to 3.3 times. That leaves out the cases that we call unresolved and ten whose guests lay in another place, and no larger amount was compared. The functionals share these errors, so their spread is no bound on them.", "lab check": "This method narrowly passed its lab check on crystals. r²SCAN (or PBEsol, for three with moments) was off by a factor of 1.32 on average, where our limit for passing is 1.35, against the measured residual resistivities of 21 crystals with 2 to 26% of vacancies or solutes. It gave 0.6 to 1.3 times the measured value, but 3.5 times for one nitride whose perfect crystal is unstable. It put in the right order all ten pairs that differ only in amount, and whose measured values differ by over 20%. None had interstitials or exchanged atoms, and none was of NiAl, TiN, Ru, Mo, Rh or Ir.", "results": {"r²SCAN": {"the residual resistivity, in µΩ·cm": 11.5, "the same from each cell alone, µΩ·cm": [10.9, 11.4, 12.1], "the same from η of 0.2 to 0.6 eV, µΩ·cm": 12.0, "the same for the perfect crystal, which should give zero, µΩ·cm": 0.3, "states at the Fermi level, per eV and atom": 1.2, "the perfect crystal's states there": 1.1}, "PBEsol": {"the residual resistivity, in µΩ·cm": 11.7, "the same from each cell alone, µΩ·cm": [11.1, 11.7, 12.2], "the same from η of 0.2 to 0.6 eV, µΩ·cm": 12.3, "the same for the perfect crystal, which should give zero, µΩ·cm": 0.3, "states at the Fermi level, per eV and atom": 1.3, "the perfect crystal's states there": 1.2}, "LDA": {"the residual resistivity, in µΩ·cm": 11.6, "the same from each cell alone, µΩ·cm": [11.1, 11.7, 12.2], "the same from η of 0.2 to 0.6 eV, µΩ·cm": 12.3, "the same for the perfect crystal, which should give zero, µΩ·cm": 0.3, "states at the Fermi level, per eV and atom": 1.3, "the perfect crystal's states there": 1.2}}, "the methods' range, as % of their mean": 2, "the resistivity over the number of defects for each 100 of all the sites, µΩ·cm": {"r²SCAN": 4.0, "PBEsol": 4.1, "LDA": 4.0}, "each element's rough share of the states at the Fermi level within the atoms' spheres, in r²SCAN, %": {"Rh": 100, "Ar": 0}, "the relaxed cells, in PBEsol": {"density, g/cm³": 12.3, "the perfect crystal's density, g/cm³": 12.7, "swelling over the perfect crystal with as many sites, % by volume (unsure by 0.5 points or more)": 1.4, "the largest principal strain of any cell against the perfect crystal, at equal volumes, % (unsure by up to 2 points)": 0.1, "rms move of the atoms from their sites, Å": 0.06, "shortest and typical distance from an atom of the first element to the nearest of the second, Å": {"Ar–Ar": [2.6, 4.08], "Ar–Rh": [2.65, 2.68], "Rh–Rh": [2.53, 2.64]}}, "the first cell": {"vectors, Å": [[3.799, -9.481, 9.48], [3.793, -7.588, -11.377], [13.278, 5.685, 0.005]], "atoms, Å": [["Ar", 15.16, -0.03, -3.83], ["Ar", 11.44, -7.47, 7.51], ["Ar", 3.76, -1.91, -1.76], ["Ar", 11.45, 1.91, 2.02], ["Ar", 3.87, 0.06, -0.03], ["Ar", 3.77, -1.87, 1.75], ["Rh", 17.12, -3.73, -9.44], ["Rh", 17.14, -5.71, -7.49], ["Rh", 17.08, -7.6, -5.66], ["Rh", 15.18, -11.39, -3.79], ["Rh", 17.07, -9.48, -3.78], ["Rh", 18.97, -7.59, -3.78], ["Rh", 15.18, -13.2, -1.83], ["Rh", 17.07, -11.36, -1.88], ["Rh", 18.96, -9.46, -1.89], ["Rh", 11.44, -5.67, -9.49], ["Rh", 13.24, -3.73, -9.47], ["Rh", 15.17, -1.9, -9.47], ["Rh", 9.52, -9.49, -7.53], ["Rh", 11.41, -7.6, -7.54], ["Rh", 13.23, -5.69, -7.51], ["Rh", 15.17, -3.74, -7.52], ["Rh", 9.48, -11.38, -5.68], ["Rh", 11.39, -9.49, -5.67], ["Rh", 13.27, -7.6, -5.67], ["Rh", 15.17, -5.7, -5.69], ["Rh", 17.07, -3.8, -5.66], ["Rh", 9.49, -13.26, -3.79], ["Rh", 11.37, -11.37, -3.78], ["Rh", 13.27, -9.49, -3.79], ["Rh", 15.18, -7.59, -3.78], ["Rh", 17.07, -5.7, -3.78], ["Rh", 9.43, -15.1, -1.9], ["Rh", 11.38, -13.29, -1.89], ["Rh", 13.27, -11.37, -1.89], ["Rh", 15.18, -9.48, -1.9], ["Rh", 17.07, -7.58, -1.89], ["Rh", 15.17, -11.35, 0.01], ["Rh", 17.08, -9.47, 0.0], ["Rh", 18.97, -7.58, 0.01], ["Rh", 5.58, -7.5, -9.42], ["Rh", 7.58, -5.63, -9.39], ["Rh", 9.49, -3.77, -9.45], ["Rh", 5.66, -9.48, -7.52], ["Rh", 7.6, -7.54, -7.54], ["Rh", 9.5, -5.68, -7.56], ["Rh", 11.38, -3.79, -7.57], ["Rh", 13.27, -1.89, -7.58], ["Rh", 15.16, 0.01, -7.56], ["Rh", 5.7, -11.39, -5.67], ["Rh", 7.6, -9.48, -5.7], ["Rh", 9.49, -7.59, -5.67], ["Rh", 11.38, -5.7, -5.66], ["Rh", 13.27, -3.8, -5.67], ["Rh", 15.17, -1.94, -5.72], ["Rh", 7.58, -11.37, -3.79], ["Rh", 9.49, -9.49, -3.79], ["Rh", 11.38, -7.6, -3.78], ["Rh", 13.28, -5.7, -3.78], ["Rh", 15.18, -3.79, -3.79], ["Rh", 7.58, -13.25, -1.89], ["Rh", 9.49, -11.37, -1.89], ["Rh", 11.38, -9.48, -1.89], ["Rh", 13.28, -7.59, -1.89], ["Rh", 15.18, -5.7, -1.89], ["Rh", 17.08, -3.81, -1.89], ["Rh", 7.57, -15.13, 0.01], ["Rh", 9.49, -13.26, 0.01], ["Rh", 11.39, -11.37, 0.0], ["Rh", 13.29, -9.48, 0.0], ["Rh", 15.17, -7.58, 0.0], ["Rh", 17.07, -5.69, 0.0], ["Rh", 13.28, -11.37, 1.9], ["Rh", 15.17, -9.48, 1.87], ["Rh", 17.06, -7.58, 1.89], ["Rh", 3.78, -7.56, -7.55], ["Rh", 5.7, -5.66, -7.58], ["Rh", 7.6, -3.77, -7.57], ["Rh", 5.7, -7.59, -5.68], ["Rh", 7.6, -5.69, -5.67], ["Rh", 9.5, -3.8, -5.68], ["Rh", 11.38, -1.91, -5.69], ["Rh", 13.21, 0.01, -5.75], ["Rh", 5.71, -9.5, -3.78], ["Rh", 7.59, -7.6, -3.79], ["Rh", 9.5, -5.7, -3.79], ["Rh", 11.37, -3.81, -3.78], ["Rh", 13.22, -1.97, -3.78], ["Rh", 5.7, -11.39, -1.89], ["Rh", 7.6, -9.49, -1.89], ["Rh", 9.48, -7.6, -1.9], ["Rh", 11.38, -5.71, -1.89], ["Rh", 13.27, -3.82, -1.89], ["Rh", 15.17, -1.97, -1.84], ["Rh", 7.6, -11.37, 0.0], ["Rh", 9.5, -9.49, 0.0], ["Rh", 11.39, -7.6, 0.0], ["Rh", 13.27, -5.7, 0.0], ["Rh", 15.17, -3.82, 0.01], ["Rh", 7.59, -13.25, 1.89], ["Rh", 9.49, -11.37, 1.89], ["Rh", 11.39, -9.48, 1.89], ["Rh", 13.28, -7.58, 1.89], ["Rh", 15.18, -5.68, 1.89], ["Rh", 17.07, -3.79, 1.89], ["Rh", 13.29, -9.49, 3.78], ["Rh", 15.17, -7.58, 3.77], ["Rh", 17.05, -5.68, 3.77], ["Rh", 3.86, -5.68, -5.74], ["Rh", 5.7, -3.79, -5.7], ["Rh", 7.6, -1.91, -5.72], ["Rh", 3.86, -7.64, -3.77], ["Rh", 5.68, -5.7, -3.8], ["Rh", 7.6, -3.82, -3.81], ["Rh", 9.49, -1.92, -3.8], ["Rh", 11.39, -0.02, -3.8], ["Rh", 13.19, 1.94, -3.81], ["Rh", 5.71, -7.61, -1.89], ["Rh", 7.61, -5.73, -1.9], ["Rh", 9.48, -3.82, -1.9], ["Rh", 11.37, -1.94, -1.9], ["Rh", 13.2, -0.04, -1.85], ["Rh", 5.69, -9.49, 0.0], ["Rh", 7.6, -7.61, 0.0], ["Rh", 9.5, -5.71, 0.0], ["Rh", 11.37, -3.82, 0.0], ["Rh", 13.26, -1.94, 0.0], ["Rh", 15.15, -0.05, -0.03], ["Rh", 5.69, -11.36, 1.88], ["Rh", 7.59, -9.49, 1.89], ["Rh", 9.49, -7.59, 1.89], ["Rh", 11.39, -5.7, 1.89], ["Rh", 13.27, -3.8, 1.89], ["Rh", 15.18, -1.92, 1.9], ["Rh", 7.6, -11.37, 3.81], ["Rh", 9.49, -9.48, 3.77], ["Rh", 11.4, -7.59, 3.8], ["Rh", 13.28, -5.68, 3.77], ["Rh", 15.18, -3.79, 3.79], ["Rh", 13.35, -7.59, 5.62], ["Rh", 15.17, -5.67, 5.68], ["Rh", 17.05, -3.79, 5.66], ["Rh", 5.69, -13.21, 3.73], ["Rh", 3.83, -3.79, -3.83], ["Rh", 5.74, -1.91, -3.85], ["Rh", 7.61, -0.06, -3.87], ["Rh", 3.86, -5.7, -1.86], ["Rh", 5.77, -3.87, -1.9], ["Rh", 7.6, -1.89, -1.93], ["Rh", 9.53, -0.06, -1.91], ["Rh", 11.33, 1.89, -1.88], ["Rh", 13.26, 3.79, -1.92], ["Rh", 3.8, -7.61, 0.0], ["Rh", 5.72, -5.73, 0.01], ["Rh", 7.64, -3.85, 0.0], ["Rh", 9.48, -1.93, 0.0], ["Rh", 11.36, -0.06, -0.03], ["Rh", 13.25, 1.84, -0.04], ["Rh", 5.7, -7.6, 1.9], ["Rh", 7.6, -5.73, 1.9], ["Rh", 9.49, -3.81, 1.9], ["Rh", 11.38, -1.9, 1.91], ["Rh", 13.31, -0.1, 1.9], ["Rh", 5.68, -9.48, 3.78], ["Rh", 7.58, -7.58, 3.77], ["Rh", 9.49, -5.68, 3.78], ["Rh", 11.39, -3.78, 3.78], ["Rh", 13.28, -1.91, 3.8], ["Rh", 15.18, -0.02, 3.81], ["Rh", 5.64, -11.4, 5.63], ["Rh", 7.58, -9.44, 5.64], ["Rh", 9.44, -7.56, 5.61], ["Rh", 11.39, -5.62, 5.61], ["Rh", 13.29, -3.79, 5.68], ["Rh", 15.17, -1.9, 5.69], ["Rh", 13.34, -5.61, 7.59], ["Rh", 15.18, -3.76, 7.58], ["Rh", 1.82, -3.84, -1.89], ["Rh", 5.82, 0.04, -2.0], ["Rh", 3.8, -3.95, 0.01], ["Rh", 5.9, -1.99, 0.0], ["Rh", 7.59, -0.03, 0.04], ["Rh", 9.51, 1.9, 0.04], ["Rh", 11.38, 3.85, -0.04], ["Rh", 3.79, -5.69, 1.91], ["Rh", 5.76, -3.86, 1.91], ["Rh", 7.59, -1.93, 1.93], ["Rh", 9.46, -0.06, 1.9], ["Rh", 3.79, -7.58, 3.78], ["Rh", 5.69, -5.69, 3.79], ["Rh", 7.59, -3.81, 3.81], ["Rh", 9.48, -1.91, 3.81], ["Rh", 11.37, -0.08, 3.87], ["Rh", 5.68, -7.57, 5.67], ["Rh", 7.58, -5.67, 5.67], ["Rh", 9.49, -3.79, 5.69], ["Rh", 11.38, -1.91, 5.72], ["Rh", 5.57, -9.41, 7.52], ["Rh", 7.61, -7.52, 7.5], ["Rh", 9.43, -5.62, 7.59], ["Rh", 1.67, -1.95, -0.01], ["Rh", 5.73, 1.96, 0.04], ["Rh", 1.8, -3.87, 1.9], ["Rh", 5.83, 0.05, 1.98], ["Rh", 3.79, -3.84, 3.84], ["Rh", 3.79, -5.69, 5.7], ["Rh", 3.77, -7.55, 7.57], ["Rh", 7.59, -17.02, -1.89]]}, "run_times": ["relaxations with the learned potential PET-MAD, and not DFT, 4 runs (208 atoms): 30 to 39 s each on 4 vCPUs (AMD EPYC, Intel Xeon).", "PBEsol relaxation, in VASP, 4 runs (208 atoms): 1,520 to 4,187 s each on 32 vCPUs (AMD EPYC, Intel Xeon).", "r²SCAN single point with optical matrix elements, in VASP, 6 runs (208 atoms): 2,583 to 7,029 s each on 32 vCPUs (AMD EPYC, Intel Xeon).", "PBEsol single point with optical matrix elements, in VASP, 6 runs (208 atoms): 1,540 to 3,422 s each on 32 vCPUs (AMD EPYC, Intel Xeon).", "LDA single point with optical matrix elements, in VASP, 6 runs (208 atoms): 1,987 to 3,843 s each on 32 vCPUs (AMD EPYC)."]}